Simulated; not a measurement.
{"formula": "NbPd2Zn", "space_group": "P4/mmm", "property": "orbital make-up of the electronic states", "method": {"name": "r²SCAN, with Löwdin's projections of the states", "program": "our DFT code", "known_error": "In our tests on 61 crystals, our DFT code and VASP agreed within 0.05 eV on a centre and 1 point on a share nine times in ten, but another choice of orbitals often changes a share by 10 to 60% of itself, and typically moves a centre by 0.1 eV, or by 0.3 for an early metal's d and 0.7 for a metal's p."}, "notes": ["Our DFT code projects the states on free atoms' orbitals, made orthogonal by Löwdin's method, and our own script averages over energy, so counts and shares are approximate.", "A shell's centre is the mean energy of the middle 80% of its filled states, over all its element's atoms, and its marks are the means around their 10% and 90% points. Its count includes its share of the bonds, so a formally empty shell has one too.", "In our tests against measurement (in arXiv:1505.05245 and arXiv:2007.11150), r²SCAN put the d states of Zn and Cd 1.6 to 3.2 eV too high.", "Energies are from the Fermi level, and states are counted down to −12 eV, or −17 for Nb 4d and Zn 3d. A shell may have gaps between its marks, so its centre is a mean and needn't be a level. Weight in a distant band can pull a mark far out, and the centre too.", "Densities of states are of both spins, and are converged to about 5%, except beside narrow peaks and in dips. Those at the Fermi level are averaged over about 0.1 eV, so beside a steep edge they take in its tail.", "The rest of the states lies in shells that aren't named, such as most elements' outer s, or in no orbital, as between the atoms. Most metals' empty p shells aren't projected on, so their neighbours' counts and shares take in part of that weight."], "structure": {"cell": {"a": 2.842, "c": 7.429}, "sites": [["Nb", "1a", 0, 0, 0], ["Pd", "2h", 0.5, 0.5, 0.2694], ["Zn", "1b", 0, 0, 0.5]], "relaxed_in": "r²SCAN", "starting_structure": "a calculated one from the Open Quantum Materials Database"}, "values": {"filled_shells": {"Nb 4d": {"electrons_per_atom": 4.2, "centre_eV": -2.27, "lower_mark_eV": -4.8, "upper_mark_eV": -0.4}, "Pd 4d": {"electrons_per_atom": 9.3, "centre_eV": -3.58, "lower_mark_eV": -5.3, "upper_mark_eV": -2.0}, "Zn 3d": {"electrons_per_atom": 10.0, "centre_eV": -7.49, "lower_mark_eV": -7.8, "upper_mark_eV": -6.6}}, "states_at_the_fermi_level_per_eV_per_atom": 0.47, "mean_states_per_eV_per_atom_in_ranges_from_the_fermi_level": {"−1.5 to 0 eV": 0.63, "−0.3 to 0 eV": 0.42, "0 to 0.3 eV": 0.49, "0 to 1.5 eV": 0.52}, "shares_at_the_fermi_level_percent": {"Nb 4d": 55, "Pd 4d": 28, "the rest": 17}, "states_at_the_fermi_level_per_eV_per_atom_of_its_element": {"Nb 4d": 1.02, "Pd 4d": 0.26, "Zn 3d": 0.006}}, "ground_state": {"method": "r²SCAN", "program": "our DFT code", "energy_above_hull_meV_per_atom": 5, "magnetic_order": "none"}, "notes_on_the_results": {"notes": ["Within 1.5 eV of the Fermi level the density of states, per eV and atom and averaged over about 0.1 eV, is highest (0.88) at −1.10 eV. Within 1.5 eV of the Fermi level it is lowest (0.40) at −0.25 eV."]}, "run_times": {"this_property": ["Our DFT code, r²SCAN single point with density of states (4 atoms, 720 k-points, 4,761-point k-mesh for the density of states): 28 s on 4 vCPUs (AMD EPYC)."]}}